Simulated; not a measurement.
{"formula": "Y4PS2", "space_group": "C2/m", "property": "Bader charges", "method": {"name": "r²SCAN, with Bader's analysis of the density", "program": "our DFT code", "known_error": "In our tests on over 100 crystals, our DFT code's and VASP's mean charges of an element differed by 0.01 e in the median, and by about 0.3 e at most, in perchlorates, where our DFT code's match a calculation with all the electrons."}, "notes": ["Sites are numbered by element in the order of the structure's list, and are given only where an element's atoms differ by 0.05 e or more.", "A Bader charge is not an oxidation state: in a salt it's usually smaller, and in an alloy it also counts how the atoms share the space.", "Our own script averages the atoms' charges, and gives any maximum of the density on a bond between two like atoms of a non-metal or metalloid to those atoms.", "Electrons between the atoms, as in an electride, count as an atom's unless the density has a maximum there."], "values": {"mean_charges_e": {"Y": 1.44, "P": -2.38, "S": -1.7}, "charges_of_unlike_sites_e": {"Y1": 1.28, "Y2": 1.61}, "mean_basin_volumes_Å3": {"Y": 20.3, "P": 32.9, "S": 27.6}}, "structure": {"cell": {"a": 14.663, "b": 3.894, "c": 6.633, "beta": 116.68}, "sites": [["Y", "4i", 0.123, 0, 0.4532], ["Y", "4i", 0.3767, 0, 0.038], ["P", "2a", 0, 0, 0], ["S", "4i", 0.2578, 0, 0.2604]], "relaxed_in": "r²SCAN", "starting_structure": "a calculated one from the Alexandria database"}, "ground_state": {"method": "r²SCAN", "program": "our DFT code", "energy_above_hull_meV_per_atom": 105, "magnetic_order": "none"}, "run_times": {"this_property": ["Our DFT code, r²SCAN single point with Bader charges (7 atoms, 512 k-points): 45 s on 4 vCPUs (Intel Xeon)."]}}